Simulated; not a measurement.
{"formula": "HgSnSe", "space_group": "Cmme", "property": "Seebeck coefficient against doping and temperature", "of": {"carriers": "holes"}, "method": {"name": "Boltzmann equation at a constant relaxation time, on HSE06's bands with spin–orbit coupling, as our own script fitted them to its levels and r²SCAN's", "program": "The DFT code and BoltzTraP2 26.3.1", "known_error": "In our tests on five undoped semimetals at 300 K, it had the wrong sign in two, and missed the measured coefficients by 8 to 79 μV/K, while it gave another, Fe₂VAl, a false gap of about 1 eV. In later tests with the DFT code on ScAs and WSi₂, whose bands overlap by over 1 eV, it had the right signs, and missed their small coefficients by up to 7 μV/K. Our only test on a doped crystal whose bands overlap by over 0.1 eV in r²SCAN was Cu₃SbSe₄, which is really a semiconductor, and there it missed measured coefficients by up to 370 μV/K."}, "notes": ["Each mass is that of one parabolic band with as many holes and the same conductivity or Seebeck coefficient. Those are of the holes alone, and count the undoped crystal's own among them.", "The values without an axis are for grains of all orientations side by side.", "While one sign of carrier conducts, the coefficient depends on how the relaxation time changes with energy, and not on its length. The second set of values has scattering in proportion to the density of states, which in doped crystals missed measurements by more, nearly always falling short, and sometimes had the wrong sign. Among undoped semimetals it had the measured sign in CoSi, NbP, NbAs, TaAs and ScAs, but on r²SCAN's bands not in Fe₂VAl.", "Doping only moves the Fermi level in the static crystal's bands, which is crude at 10²¹ per cm³. Phonon drag and polarons are left out, and whether the crystal can be so doped or so heated isn't calculated."], "caution": "Some of these results are doubtful; see the notes after them.", "structure": {"cell": {"a": 5.913, "b": 6.014, "c": 8.958}, "sites": [["Hg", "4c", 0, 0, 0], ["Sn", "4g", 0, 0.25, 0.3358], ["Se", "4g", 0, 0.25, 0.6445]], "relaxed_in": "r²SCAN+rVV10", "starting_structure": "a calculated one from the Alexandria database"}, "values": {"seebeck_coefficient_microvolt_per_K": null}, "ground_state": {"method": "r²SCAN+rVV10", "program": "dft", "energy_above_hull_meV_per_atom": 43, "magnetic_order": "none"}, "notes_on_the_results": {"notes": ["The interpolation misses further points by about 50 meV, which is more than our check allows. So the figures are only a guide, and aren't counted as this crystal's values.", "The bands are r²SCAN's, corrected by a fit to HSE06's own levels at 69 k-points. Near the edges the fit misses a point that is left out of it by about 10 meV, on average.", "The bands have an overlap of 2.76 eV, against an overlap of 2.56 eV in r²SCAN with spin–orbit coupling. A narrow gap or an overlap can change much with the method, and these results with it. HSE06 was made self-consistent on a thin k-mesh, which can widen a narrow gap by about 0.05 eV.", "Within 0.3 eV of their top, the valence bands have maxima at the zone-boundary point k = (0, 0, 0.5) (one valley). Here k is in the reciprocal axes of the conventional cell. Valleys with a barrier of under 15 meV between them count as one.", "BoltzTraP2 interpolated the bands from 600 k-points that symmetry leaves distinct, and misses further points in and around the overlap by about 50 meV.", "If the real crystal has a gap, even HSE06 may leave it too narrow or closed, since the structure was relaxed without one, which can move the bonds that set it.", "The undoped crystal's own electrons and holes change the coefficient by 10 μV/K or more up to 10¹⁹ per cm³ at 300 K, up to 10²¹ at 600 K and up to 10²¹ at 900 K, and the second set's often at heavier doping and lower temperature too. Those values, of which some even have their sign reversed, hang on the overlap, and on giving electrons and holes the same relaxation time.", "The undoped values hang on the overlap, and the coefficient above all on the assumption that electrons and holes have the same relaxation time.", "No doping that was calculated gives the coefficient the carriers' own sign, so they have no power factor.", "The remaining notes are on the crystal's structure and ground state.", "The crystal's relaxation began in space group C2/m with 6 atoms in the primitive cell, and ended within 0.03 Å of the higher symmetry of space group Cmme."]}, "run_times": {"this_property": ["r²SCAN single point, 2 runs (6 atoms): 10 s (64 k-points) and 29 s (588 k-points) on 4 vCPUs (AMD EPYC).", "r²SCAN single point with band energies (6 atoms, 300 k-points, bands at 364 k-points): 14 s on 16 vCPUs (AMD EPYC).", "r²SCAN+SOC single point with band energies, 9 runs (6 atoms, 384 k-points): from 23 s (bands at 12 k-points) to 54 s (bands at 132 k-points) on 16 vCPUs (AMD EPYC), summing to 5.3 min.", "Gaussian-process model of a hybrid's correction to the bands, 5 runs: 1 to 2 s each on 4 vCPUs (AMD EPYC), summing to 6 s.", "HSE06+SOC single point with band energies, 4 runs (6 atoms, 30 k-points, light settings): from 5.0 min to 6.3 min (both of those: bands at 13 k-points) on 16 vCPUs (AMD EPYC), summing to 23 min.", "BoltzTraP2, band interpolation and Boltzmann transport (6 atoms, 9 bands, 600 irreducible k-points): 8 s on 4 vCPUs (AMD EPYC).", "BoltzTraP2, band interpolation and search for valleys (6 atoms, 9 bands, 600 irreducible k-points): 5 s on 4 vCPUs (AMD EPYC).", "Together these used 7.6 vCPU-hours."]}}